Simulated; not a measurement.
{"material": "amorphous Hf₀.₉Ti₀.₁O₂ on 4H-SiC", "family": "amorphous insulators on GaN and silicon carbide", "design": {"channel": "4H-SiC", "host": "Hf", "guest": "Ti", "share": 0.1, "nitrogen": 0}, "what": "one cell of amorphous Hf₀.₉Ti₀.₁O₂", "formula": "Hf30Ti3O66", "method": "Quenched from the melt with the learned potential PET-MAD, which also gave the vibrations, and relaxed with its cell in r²SCAN (our DFT code). The gap with vibrations is from one snapshot, so its difference from the gap at rest is noisy. A gap is at Γ. It passes over one filled level for every 20 anions, and up to as many empty ones that are spread over fewer than ten atoms. The optical permittivity is from r²SCAN in VASP.", "check_against_measurements": {"summary": "Barriers for holes were compared with 18 photoemission values from three groups, mostly of simple oxides on GaN. A change of insulator within one group's values was 0.63 eV off, against 1.03 eV for predicting no change, but among the metal oxides alone it was hardly better than predicting no change. Barriers for electrons failed the same check (1.6 eV off, no better than no change), and oxynitrides, the interface's own dipole and the other properties are unchecked.", "properties": {"barrier for holes": {"bar": "missed, with an error in a change of 0.63 eV, where 0.5 was allowed and predicting no change gives 1.03", "least_change_taken_as_resolved": "0.65 eV"}}, "failed": {"barrier for electrons": "an error in a change of 1.63 eV, against a bar of 0.50 and 1.60 for predicting no change"}}, "known_limit": "Against 12 measured cases on GaN and SiC, ten of this method's conduction edges were within about 0.8 eV, as often high as low. MgO's was about 3 eV too low, and that of an oxide of Al and Ti 1.5 eV too high. So a change in the barrier for electrons between insulators was no better than predicting none.", "caveats": ["By our own rule, a cell is partly crystallised if its cations' strongest Bragg peak is over half a perfect crystal's. Glassy ones have 0.15 to 0.4 of it, and some lie between.", "The hybrid's gaps of these glasses can miss those of real films by about 2 eV either way. Silica's is 9.9 eV against a measured 8.9 (Afanas'ev and Stesmans, 2000), and MgO's barriers on GaN are 2.3 eV for holes and 0.1 for electrons, against a measured 1.2 and 2.8 (Supardan and colleagues, 2019)."], "quench_ps": 14.1, "partly_crystallised": false, "density_g_cm3": 8.741, "optical_permittivity_zz": 4.248, "gap_ev": {"r2scan": 3.97, "hse06": 5.218, "dielectric_dependent_pbe0": 5.845, "dielectric_dependent_pbe0_with_vibrations": 5.8}, "cations": {"Hf": {"anions_around": 6.5, "median_bond_angstrom": 2.112}, "Ti": {"anions_around": 5.333, "median_bond_angstrom": 1.915}}, "largest_force_left_ev_angstrom": 0.033, "structure_from_learned_potential": {"lattice_angstrom": [[10.759, 0.0, 0.0], [0.0, 10.759, 0.0], [0.0, 0.0, 10.759]], "sites_fractional": [["O", 0.2917, 0.0942, 0.3872], ["Hf", 0.1824, 0.9607, 0.4836], ["Hf", 0.1414, 0.3371, 0.9654], ["O", 0.0772, 0.7824, 0.5064], ["O", 0.0377, 0.0753, 0.5328], ["O", 0.5001, 0.2883, 0.8597], ["O", 0.6527, 0.4979, 0.1372], ["Hf", 0.5937, 0.4504, 0.7824], ["O", 0.9349, 0.9527, 0.7103], ["O", 0.3349, 0.7111, 0.7175], ["Hf", 0.0545, 0.607, 0.4408], ["O", 0.6343, 0.6808, 0.444], ["O", 0.417, 0.0773, 0.8233], ["O", 0.2541, 0.6322, 0.0687], ["O", 0.0824, 0.6953, 0.7934], ["Hf", 0.7959, 0.4506, 0.028], ["O", 0.8188, 0.0991, 0.2305], ["O", 0.2163, 0.478, 0.8785], ["Hf", 0.4769, 0.3874, 0.0657], ["O", 0.5293, 0.7171, 0.2321], ["O", 0.832, 0.2263, 0.4559], ["Hf", 0.5898, 0.5369, 0.3164], ["O", 0.8047, 0.7715, 0.9638], ["O", 0.046, 0.2255, 0.3355], ["Hf", 0.6793, 0.8356, 0.3484], ["O", 0.2379, 0.123, 0.6182], ["O", 0.2528, 0.3433, 0.3897], ["O", 0.4498, 0.4212, 0.6639], ["Hf", 0.904, 0.1605, 0.0478], ["O", 0.6023, 0.1499, 0.3761], ["Hf", 0.3244, 0.6245, 0.8932], ["Ti", 0.86, 0.832, 0.1104], ["O", 0.4055, 0.6254, 0.4306], ["O", 0.4699, 0.5189, 0.9245], ["O", 0.3542, 0.876, 0.4995], ["O", 0.9497, 0.9747, 0.077], ["O", 0.5697, 0.2622, 0.1492], ["Hf", 0.7664, 0.9415, 0.6609], ["O", 0.0126, 0.4251, 0.4839], ["O", 0.3085, 0.8366, 0.183], ["O", 0.4965, 0.0398, 0.0363], ["Hf", 0.3648, 0.238, 0.7166], ["Hf", 0.3406, 0.457, 0.511], ["O", 0.4763, 0.7651, 0.9608], ["O", 0.634, 0.9288, 0.8073], ["Hf", 0.4607, 0.043, 0.4563], ["Hf", 0.9025, 0.3667, 0.3351], ["O", 0.9538, 0.3372, 0.9437], ["Hf", 0.9034, 0.6435, 0.8226], ["Ti", 0.1714, 0.7422, 0.6621], ["O", 0.422, 0.4921, 0.2101], ["Hf", 0.1194, 0.2606, 0.523], ["O", 0.7187, 0.3374, 0.9007], ["O", 0.584, 0.8995, 0.5395], ["Hf", 0.1358, 0.945, 0.1302], ["O", 0.2179, 0.1994, 0.8565], ["O", 0.2871, 0.0694, 0.151], ["O", 0.8303, 0.7679, 0.2677], ["O", 0.9451, 0.1275, 0.8695], ["O", 0.1968, 0.5853, 0.5573], ["Hf", 0.0734, 0.5877, 0.1376], ["Hf", 0.2157, 0.229, 0.2318], ["O", 0.2041, 0.971, 0.9501], ["Hf", 0.6055, 0.1125, 0.865], ["O", 0.7334, 0.4311, 0.3824], ["Hf", 0.4822, 0.7405, 0.5661], ["O", 0.8572, 0.3252, 0.1559], ["Hf", 0.6476, 0.2904, 0.494], ["Hf", 0.8632, 0.2959, 0.7675], ["O", 0.7068, 0.3653, 0.6574], ["Hf", 0.6352, 0.098, 0.1877], ["Hf", 0.9181, 0.0674, 0.3838], ["Hf", 0.0749, 0.0662, 0.7437], ["O", 0.7873, 0.7565, 0.7198], ["O", 0.0765, 0.9703, 0.3153], ["O", 0.8009, 0.9424, 0.4615], ["O", 0.9408, 0.5718, 0.0055], ["Hf", 0.6397, 0.7481, 0.8581], ["O", 0.9541, 0.5448, 0.2815], ["O", 0.0191, 0.246, 0.6825], ["Hf", 0.3423, 0.661, 0.241], ["O", 0.0405, 0.7742, 0.1241], ["O", 0.4938, 0.1816, 0.5848], ["O", 0.1743, 0.6246, 0.3055], ["O", 0.7163, 0.5712, 0.8842], ["Hf", 0.4834, 0.8705, 0.1166], ["O", 0.9077, 0.4811, 0.7481], ["O", 0.6822, 0.8983, 0.1464], ["O", 0.7221, 0.1125, 0.01], ["O", 0.319, 0.2819, 0.0623], ["O", 0.1754, 0.9105, 0.6766], ["O", 0.09, 0.1702, 0.0951], ["O", 0.5103, 0.4044, 0.4269], ["Ti", 0.3176, 0.0934, 0.9703], ["O", 0.238, 0.3547, 0.6322], ["O", 0.5261, 0.9582, 0.2933], ["O", 0.1335, 0.4051, 0.1428], ["O", 0.5623, 0.6491, 0.7135], ["O", 0.7334, 0.1283, 0.7222]]}, "structure_after_r2scan": {"lattice_angstrom": [[10.733, 0.092, -0.001], [0.092, 10.958, 0.073], [-0.001, 0.073, 10.587]], "sites_fractional": [["O", 0.2883, 0.0936, 0.3886], ["Hf", 0.18, 0.9547, 0.4797], ["Hf", 0.1384, 0.3423, 0.9686], ["O", 0.0769, 0.7805, 0.503], ["O", 0.0409, 0.0714, 0.5333], ["O", 0.5025, 0.2855, 0.8613], ["O", 0.6537, 0.4972, 0.1401], ["Hf", 0.5949, 0.4515, 0.7815], ["O", 0.9383, 0.9527, 0.7205], ["O", 0.3352, 0.7099, 0.7161], ["Hf", 0.0519, 0.6054, 0.442], ["O", 0.6367, 0.6824, 0.4441], ["O", 0.4144, 0.0777, 0.8234], ["O", 0.2532, 0.6346, 0.066], ["O", 0.0827, 0.6945, 0.7948], ["Hf", 0.7971, 0.4521, 0.0291], ["O", 0.8179, 0.0961, 0.2292], ["O", 0.2223, 0.477, 0.8807], ["Hf", 0.4736, 0.3835, 0.0687], ["O", 0.5284, 0.7194, 0.2316], ["O", 0.8311, 0.2267, 0.454], ["Hf", 0.5907, 0.5381, 0.318], ["O", 0.8045, 0.7685, 0.9663], ["O", 0.0452, 0.2245, 0.3379], ["Hf", 0.6812, 0.8369, 0.3509], ["O", 0.2393, 0.1238, 0.6275], ["O", 0.2569, 0.3385, 0.3859], ["O", 0.4487, 0.4225, 0.6642], ["Hf", 0.9031, 0.1628, 0.0496], ["O", 0.6017, 0.1449, 0.3795], ["Hf", 0.328, 0.6212, 0.8923], ["Ti", 0.8584, 0.8374, 0.1095], ["O", 0.4078, 0.6227, 0.4306], ["O", 0.4739, 0.5157, 0.9269], ["O", 0.3531, 0.8729, 0.4935], ["O", 0.9488, 0.9769, 0.0717], ["O", 0.5698, 0.2628, 0.1564], ["Hf", 0.7716, 0.9422, 0.6649], ["O", 0.0194, 0.4235, 0.4816], ["O", 0.306, 0.8348, 0.1763], ["O", 0.4965, 0.0403, 0.0377], ["Hf", 0.3657, 0.2421, 0.7187], ["Hf", 0.3385, 0.4549, 0.5071], ["O", 0.4779, 0.7643, 0.9606], ["O", 0.6369, 0.9272, 0.8113], ["Hf", 0.4618, 0.0404, 0.4609], ["Hf", 0.9046, 0.3698, 0.3373], ["O", 0.952, 0.3388, 0.942], ["Hf", 0.9044, 0.6392, 0.8196], ["Ti", 0.171, 0.741, 0.6609], ["O", 0.4224, 0.4962, 0.2085], ["Hf", 0.1245, 0.255, 0.5246], ["O", 0.7197, 0.3454, 0.9014], ["O", 0.5818, 0.898, 0.5423], ["Hf", 0.1325, 0.9403, 0.1239], ["O", 0.2209, 0.2096, 0.86], ["O", 0.283, 0.0617, 0.1464], ["O", 0.8344, 0.7735, 0.2719], ["O", 0.9435, 0.1329, 0.8693], ["O", 0.1969, 0.5848, 0.5577], ["Hf", 0.0733, 0.5899, 0.1374], ["Hf", 0.2153, 0.2201, 0.236], ["O", 0.1887, 0.9865, 0.9364], ["Hf", 0.6041, 0.1075, 0.8631], ["O", 0.7343, 0.4315, 0.3863], ["Hf", 0.4819, 0.739, 0.564], ["O", 0.8564, 0.324, 0.1587], ["Hf", 0.6464, 0.2876, 0.4926], ["Hf", 0.8645, 0.2977, 0.7654], ["O", 0.7058, 0.3625, 0.656], ["Hf", 0.6328, 0.0974, 0.1876], ["Hf", 0.9166, 0.07, 0.3861], ["Hf", 0.0797, 0.0625, 0.7521], ["O", 0.7893, 0.7573, 0.7176], ["O", 0.0748, 0.9719, 0.3089], ["O", 0.8014, 0.9455, 0.4645], ["O", 0.9437, 0.5685, 0.0022], ["Hf", 0.6415, 0.7465, 0.8572], ["O", 0.9511, 0.5475, 0.2809], ["O", 0.0193, 0.2422, 0.6811], ["Hf", 0.3425, 0.6614, 0.2394], ["O", 0.0387, 0.7752, 0.1188], ["O", 0.4924, 0.1816, 0.5857], ["O", 0.174, 0.6249, 0.3063], ["O", 0.7193, 0.5729, 0.8832], ["Hf", 0.4825, 0.8711, 0.1159], ["O", 0.9085, 0.482, 0.7413], ["O", 0.6821, 0.8994, 0.1468], ["O", 0.7198, 0.1188, 0.0084], ["O", 0.3183, 0.2795, 0.0698], ["O", 0.1758, 0.9067, 0.6734], ["O", 0.0883, 0.1778, 0.0951], ["O", 0.5108, 0.404, 0.4254], ["Ti", 0.3133, 0.0979, 0.9689], ["O", 0.2378, 0.3545, 0.6305], ["O", 0.5244, 0.9589, 0.2943], ["O", 0.1306, 0.4106, 0.1437], ["O", 0.5634, 0.648, 0.7132], ["O", 0.7318, 0.1262, 0.7194]]}, "run_times": ["r²SCAN and HSE06 on the channel's crystal in our DFT code (8 atoms): 8 s on 16 vCPUs (Intel Xeon).", "melt, quench and vibrations of the glass with PET-MAD, 6 runs (99 atoms): 1,401 to 1,451 s each on 4 vCPUs (AMD EPYC).", "r²SCAN relaxation of the glass in our DFT code, 6 runs (99 atoms): 182 to 562 s each on 16 vCPUs (AMD EPYC).", "levels of the glass in our DFT code, once with HSE06 and twice with dielectric-dependent PBE0, 6 runs (99 atoms): 435 to 839 s each on 16 vCPUs (AMD EPYC, Intel Xeon).", "melt and quench of the insulator on the channel with PET-MAD, 10 runs (273 atoms): 812 to 2,491 s each on 16 vCPUs (AMD EPYC, Intel Xeon).", "r²SCAN relaxation of the stack in our DFT code, 10 runs (369 atoms): 227 to 455 s each on 16 vCPUs (AMD EPYC, Intel Xeon)."]}